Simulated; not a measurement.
{"formula": "OsB2", "space_group": "Pmmn", "property": "Bader charges", "method": {"name": "r²SCAN, with Bader's analysis of the density", "program": "our DFT code", "known_error": "In our tests on over 100 crystals, our DFT code's and VASP's mean charges of an element differed by 0.01 e in the median, and by about 0.3 e at most, in perchlorates, where our DFT code's match a calculation with all the electrons."}, "notes": ["A Bader charge is not an oxidation state: in a salt it's usually smaller, and in an alloy it also counts how the atoms share the space.", "Our own script averages the atoms' charges, and gives any maximum of the density on a bond between two like atoms of a non-metal or metalloid to those atoms.", "Electrons between the atoms, as in an electride, count as an atom's unless the density has a maximum there.", "The values leave out spin–orbit coupling."], "caution": "The crystal's structure or ground state is in some doubt; see the notes after the results.", "structure": {"origin_choice": 2, "cell": {"a": 2.876, "b": 4.683, "c": 4.075}, "sites": [["Os", "2a", 0.25, 0.25, 0.1561], ["B", "4e", 0.25, 0.0557, 0.6388]], "relaxed_in": "r²SCAN", "starting_structure": "a measured one from the Crystallography Open Database"}, "values": {"mean_charges_e": {"Os": 0.1, "B": -0.05}, "mean_basin_volumes_Å3": {"Os": 14.0, "B": 6.7}}, "ground_state": {"method": "r²SCAN", "program": "our DFT code", "energy_above_hull_meV_per_atom": 0, "magnetic_order": "none"}, "notes_on_the_results": {"notes": ["The remaining notes are on the crystal's structure and ground state.", "Only estimates put some other structures of this formula higher, so one may still be lower. They rest partly on a stored DFT result in VASP's r²SCAN, shifted by a fit to the scale of our DFT code's r²SCAN, and partly on a structure that a learned potential relaxed, and DFT didn't."]}, "run_times": {"this_property": ["Our DFT code, r²SCAN single point with Bader charges (6 atoms, 1,584 k-points): 18 s on 4 vCPUs (AMD EPYC)."]}}